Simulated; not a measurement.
{"formula": "Ca3MgSn2", "space_group": "Ibam", "property": "phonon spectrum", "method": {"name": "harmonic phonons by finite displacements in r²SCAN", "program": "The DFT code for the forces and phonopy 4.13 for the interpolation, with our own scripts for the force constants and sums", "known_error": "In our tests of r²SCAN on insulators without moments, the highest optical frequency at Γ, without any longitudinal shift, was typically 1.3% from the measured one (91 crystals) and the entropy at 298 K 1.2% (62), with nine in ten within about 6 and 4%, but one soft polar mode was 30% too low."}, "notes": ["The force constants are from frozen waves at 5 distinct wavevectors, on a superlattice that is at least 13 Å across.", "The LO–TO splitting is from Born charges and ε∞ found by perturbation theory with r²SCAN.", "The sums over the modes are given whether or not the crystal survives to each temperature, and leave out anharmonicity and thermal expansion.", "An instability between the calculated wavevectors could be missed, as could a weak one to a uniform strain.", "The Debye temperature is that of a Debye spectrum with the same mean frequency, and can lie far from the usual one, which rests on the sound waves.", "The dispersion's lines are in the reciprocal axes of the conventional cell, and run from Γ up to the wave that doubles the primitive cell. A point with * is interpolated, which is least sure for the lowest branches, and can make a real mode imaginary. At ζ = 0 the longitudinal modes have their shift for that direction.", "Wavevectors q are in the reciprocal axes of the conventional cell. After ≡ comes the shortest equivalent one.", "The values leave out spin–orbit coupling."], "caution": "The crystal's structure or ground state is in some doubt; see the notes after the results.", "values": {"has_imaginary_modes": false, "highest_frequency_cm-1": 257, "optical_frequencies_at_gamma_cm-1": [68, 74, 78, 80, 85, 85, 87, 88, 102, 103, 110, 115, 116, 119, 121, 124, 129, 141, 147, 152, 161, 164, 165, 169, 175, 175, 191, 194, 219, 225, 227, 248, 256], "frequencies_at_zone_boundary_cm-1": {"q = (1/2, 1/2, 0)": [40, 50, 60, 64, 69, 71, 85, 87, 87, 89, 94, 95, 102, 107, 118, 121, 121, 123, 127, 129, 154, 156, 158, 160, 165, 169, 179, 186, 188, 196, 202, 205, 215, 220, 230, 257], "q = (0, 0, 1) ≡ (0, 1, 0)": [41, 41, 67, 69, 77, 80, 81, 82, 84, 87, 88, 89, 99, 100, 106, 110, 123, 128, 131, 136, 142, 146, 153, 154, 158, 169, 175, 177, 189, 190, 193, 220, 227, 228, 252, 257], "q = (0, 1/2, 1/2)": [57, 57, 64, 64, 78, 78, 86, 86, 90, 90, 96, 96, 104, 104, 113, 113, 116, 116, 125, 125, 158, 158, 161, 161, 164, 164, 185, 185, 190, 190, 203, 203, 218, 218, 245, 245], "q = (1/2, 0, 1/2)": [57, 57, 62, 62, 68, 68, 79, 79, 91, 91, 102, 102, 106, 106, 110, 110, 121, 121, 127, 127, 151, 151, 166, 166, 191, 191, 195, 195, 197, 197, 209, 209, 214, 214, 226, 226]}, "dispersion_cm-1": {"(ζ, 0, 0)": {"ζ = 0": [0, 0, 0, 74, 76, 78, 80, 85, 85, 87, 88, 102, 103, 110, 116, 119, 121, 124, 129, 129, 141, 147, 152, 164, 165, 166, 169, 175, 189, 191, 194, 219, 225, 227, 248, 256], "ζ = 1/2*": [40, 54, 56, 60, 68, 81, 84, 84, 88, 89, 91, 92, 105, 111, 120, 120, 121, 123, 123, 133, 151, 154, 159, 160, 162, 173, 179, 186, 188, 196, 202, 205, 216, 221, 230, 257], "ζ = 1": [41, 41, 67, 69, 77, 80, 81, 82, 84, 87, 88, 89, 99, 100, 106, 110, 123, 128, 131, 136, 142, 146, 153, 154, 158, 169, 175, 177, 189, 190, 193, 220, 227, 228, 252, 257]}, "(0, ζ, 0)": {"ζ = 0": [0, 0, 0, 68, 74, 78, 80, 85, 85, 87, 88, 102, 103, 110, 115, 116, 119, 121, 124, 129, 141, 147, 161, 164, 165, 169, 175, 175, 186, 191, 197, 219, 225, 227, 248, 256], "ζ = 1/2*": [27, 27, 45, 71, 74, 77, 78, 83, 84, 87, 89, 100, 100, 102, 112, 116, 122, 126, 126, 131, 141, 146, 158, 159, 161, 169, 175, 176, 187, 190, 196, 220, 226, 227, 250, 256], "ζ = 1": [41, 41, 67, 69, 77, 80, 81, 82, 84, 87, 88, 89, 99, 100, 106, 110, 123, 128, 131, 136, 142, 146, 153, 154, 158, 169, 175, 177, 189, 190, 193, 220, 227, 228, 252, 257]}, "(0, 0, ζ)": {"ζ = 0": [0, 0, 0, 68, 74, 78, 80, 85, 85, 87, 88, 103, 110, 115, 116, 119, 121, 124, 126, 129, 142, 147, 152, 161, 164, 165, 175, 175, 184, 191, 194, 219, 225, 227, 248, 256], "ζ = 1/2*": [59, 59, 61, 68, 71, 81, 83, 85, 89, 94, 96, 100, 103, 104, 107, 113, 117, 123, 125, 127, 154, 156, 162, 162, 163, 168, 183, 187, 188, 190, 203, 204, 218, 218, 244, 247], "ζ = 1": [41, 41, 67, 69, 77, 80, 81, 82, 84, 87, 88, 89, 99, 100, 106, 110, 123, 128, 131, 136, 142, 146, 153, 154, 158, 169, 175, 177, 189, 190, 193, 220, 227, 228, 252, 257]}}, "density_of_states": {"bin_width_cm-1": 20, "percent_of_modes": [0, 1, 5, 11, 14, 14, 10, 8, 10, 11, 7, 5, 3]}, "mean_frequency_cm-1": 136, "mean_frequency_by_element_cm-1": {"Ca": 146, "Mg": 188, "Sn": 95}, "debye_temperature_of_the_mean_frequency_K": 260, "widest_gap_cm-1": 0, "zero_point_energy_meV_per_atom": 25.3, "vibrational_free_energy_meV_per_atom": {"50 K": 24, "100 K": 19, "200 K": -4, "298 K": -39, "600 K": -189, "1000 K": -447}, "vibrational_entropy_J_per_K_mol_atoms": {"50 K": 5.0, "100 K": 14.7, "200 K": 29.1, "298 K": 38.5, "600 K": 55.5, "1000 K": 68.2}, "isochoric_heat_capacity_J_per_K_mol_atoms": {"50 K": 9.6, "100 K": 18.1, "200 K": 22.8, "298 K": 23.9, "600 K": 24.7, "1000 K": 24.9}, "isochoric_specific_heat_at_298_K_J_per_g_K": 0.376, "mean_on_site_force_constant_N_per_m": {"Ca": 56, "Mg": 53, "Sn": 73}, "rms_displacement_along_one_axis_at_298_K_Å": {"Ca": 0.125, "Mg": 0.117, "Sn": 0.108}, "rms_displacement_along_one_axis_at_0_K_Å": {"Ca": 0.058, "Mg": 0.064, "Sn": 0.042}, "rms_displacement_by_axis_at_298_K_Å": {"Ca": {"a": 0.134, "b": 0.115, "c": 0.125}, "Mg": {"a": 0.114, "b": 0.118, "c": 0.12}, "Sn": {"a": 0.114, "b": 0.102, "c": 0.107}}}, "structure": {"cell": {"a": 6.885, "b": 15.825, "c": 6.721}, "sites": [["Ca", "4a", 0, 0, 0.25], ["Ca", "8j", 0.2206, 0.3229, 0], ["Mg", "4b", 0.5, 0, 0.25], ["Sn", "8j", 0.24, 0.6217, 0]], "relaxed_in": "r²SCAN", "starting_structure": "a calculated one from the Alexandria database"}, "ground_state": {"method": "r²SCAN", "program": "dft", "energy_above_hull_meV_per_atom": 74, "magnetic_order": "none"}, "notes_on_the_results": {"notes": ["The optical frequencies at Γ are without the shift of the longitudinal modes, which takes none above the highest.", "The zone's boundary is listed only where a wave doubles the cell. The softest mode there has 52% of its kinetic energy on Sn and 48% on Ca. Ca moves furthest.", "The spectrum has no gap wider than 6 cm⁻¹.", "The remaining notes are on the crystal's structure and ground state.", "In r²SCAN, a gap as narrow as this crystal's is often half the real one, or less."]}, "run_times": {"this_property": ["r²SCAN single point, 49 runs: from 14 s (12 atoms, 192 k-points) to 2.6 min (24 atoms, 96 k-points) on 16 vCPUs, summing to 56 min.", "r²SCAN DFPT permittivity and Born charges with their ground state (12 atoms, 120 k-points, 960-point k-mesh for the density and further k-points of its own for the field's response): 45 s on 16 vCPUs (AMD EPYC).", "phonopy, phonon spectrum and thermal properties from given force constants (12 atoms): 4 s on 4 vCPUs (AMD EPYC).", "phonopy, phonon density of states from given force constants (12 atoms): 3 s on 4 vCPUs (AMD EPYC).", "phonopy, phonon dispersion from given force constants (12 atoms): 3 s on 4 vCPUs (AMD EPYC).", "Together these used 15 vCPU-hours."]}}